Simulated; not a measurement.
{"formula": "Sr2PdIrO6", "space_group": "C2/m", "property": "orbital make-up of the electronic states", "method": {"name": "r²SCAN, with Löwdin's projections of the states", "program": "our DFT code", "known_error": "In our tests on 61 crystals, our DFT code and VASP agreed within 0.05 eV on a centre and 1 point on a share nine times in ten, but another choice of orbitals often changes a share by 10 to 60% of itself, and typically moves a centre by 0.1 eV, or by 0.3 for an early metal's d and 0.7 for a metal's p."}, "notes": ["Our DFT code projects the states on free atoms' orbitals, made orthogonal by Löwdin's method, and our own script averages over energy, so counts and shares are approximate.", "A shell's centre is the mean energy of the middle 80% of its filled states, over all its element's atoms, and its marks are the means around their 10% and 90% points. Its count includes its share of the bonds, so a formally empty shell has one too.", "What a shell has below the lowest energy that is counted, as in the 2s bands of N, O and F, is left out, so its count can be short.", "Energies are from the valence-band top, and states are counted down to −12 eV. A shell may have gaps between its marks, so its centre is a mean and needn't be a level. Weight in a distant band can pull a mark far out, and the centre too.", "The shares of the highest filled and the lowest empty state are means over any states that are degenerate with them. Those within 0.3 eV can differ, since a flatter band nearby can outweigh that state.", "The rest of the states lies in shells that aren't named, such as most elements' outer s, or in no orbital, as between the atoms. Most metals' empty p shells aren't projected on, so their neighbours' counts and shares take in part of that weight.", "The empty d shell of Sr is projected on for the shares, and not for the counts.", "The d shell of Sr is wide enough to take in part of the neighbours' states, so its weight in the filled states can be too high.", "These states are calculated without spin–orbit coupling, which would split Ir 5d.", "The remaining notes are on the crystal's structure and ground state.", "With spin–orbit coupling a gap in r²SCAN is usually too narrow, so it needn't be nearer the real one than the gap without.", "The magnetic orders were compared without spin–orbit coupling, which is strong on Ir, and can change which is lowest.", "r²SCAN can choose the wrong magnetic order, or give one to a crystal that really has none."], "caution": "The crystal's structure or ground state is in some doubt; see the notes after the results.", "values": {"filled_shells": {"Pd 4d": {"electrons_per_atom": 8.5, "centre_eV": -2.34, "lower_mark_eV": -5.5, "upper_mark_eV": -0.6}, "Ir 5d": {"electrons_per_atom": 6.1, "centre_eV": -5.05, "lower_mark_eV": -7.1, "upper_mark_eV": -0.7}, "O 2p": {"electrons_per_atom": 5.0, "centre_eV": -3.25, "lower_mark_eV": -6.3, "upper_mark_eV": -0.9}}, "shares_within_0.3_eV_of_the_valence_band_top_percent": {"O 2p": 50, "Pd 4d": 28, "Ir 5d": 17, "Sr 4d": 2, "the rest": 3}, "shares_within_0.3_eV_of_the_conduction_band_bottom_percent": {"Ir 5d": 43, "O 2p": 43, "Pd 4d": 6, "Sr 4d": 4, "the rest": 4}, "shares_of_the_highest_filled_state_percent": {"O 2p": 48, "Pd 4d": 29, "Ir 5d": 17, "Sr 4d": 2, "the rest": 3}, "shares_of_the_lowest_empty_state_percent": {"Ir 5d": 42, "O 2p": 41, "Pd 4d": 8, "Sr 4d": 5, "the rest": 4}}, "structure": {"cell": {"a": 10.557, "b": 5.388, "c": 5.042, "beta": 109.39}, "sites": [["Sr", "4i", 0.2284, 0, 0.7118], ["Pd", "2a", 0, 0, 0], ["Ir", "2d", 0, 0.5, 0.5], ["O", "4i", 0.326, 0, 0.2273], ["O", "8j", 0.0723, 0.2485, 0.3083]], "relaxed_in": "r²SCAN", "starting_structure": "a calculated one from the Alexandria database"}, "ground_state": {"method": "r²SCAN", "program": "our DFT code", "energy_above_hull_meV_per_atom": 29, "magnetic_order": "antiferromagnetic"}, "notes_on_the_results": {"notes": ["The remaining notes are on the crystal's structure and ground state.", "Without a U, the gap in r²SCAN of a compound with moments on an open d shell can be several times too narrow."]}, "run_times": {"this_property": ["Our DFT code, r²SCAN single point with density of states, 2 runs (20 atoms, 6×6×6 k-mesh, 12×12×12 k-mesh for the density of states, spin-polarised): 3.3 to 4.2 min each on 16 vCPUs (AMD EPYC).", "Of these, the runs added for the analysis of the shells (methods run: r²SCAN) used 68 vCPU-minutes.", "Of these, the runs added for the analysis of the band edges (methods run: r²SCAN) used 53 vCPU-minutes.", "A calculation may also rest on runs that weren't added for it."]}}